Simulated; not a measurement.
{"formula": "CsBS3O11", "space_group": "P2_1/c", "property": "electric field gradients and quadrupole couplings", "method": {"name": "r²SCAN", "program": "dft", "known_error": "In our tests on 74 crystals, 83 quadrupole couplings of various elements lay typically 10% from the measured ones, and within 25% four times in five, though small ones can be far off."}, "notes": ["The gradients are for atoms at rest. Vzz is the tensor's principal value of largest size. A coupling is the size of eQVzz/h, for the isotope's tabulated quadrupole moment Q (Stone, IAEA, INDC(NDS)-0833, 2021). A site's number counts its element's sites in the structure's order.", "The remaining notes are on the crystal's structure and ground state.", "The gap in r²SCAN is typically 20 to 30% too narrow, by our tests."], "caution": "Some of these results are doubtful; see the notes after them.", "values": {"sites": {"Cs": {"Vzz_1e21_V_per_m2": -1.71, "asymmetry": 0.42, "isotope": "133Cs", "quadrupole_coupling_size_MHz": 0.142, "highest_NQR_line_MHz": 0.03}, "B": {"Vzz_1e21_V_per_m2": 0.54, "asymmetry": 0.67, "Vzz_axis": "at 89° to its shortest bond (to O)", "isotope": "11B", "quadrupole_coupling_size_MHz": 0.532, "highest_NQR_line_MHz": 0.285}, "S1": {"Vzz_1e21_V_per_m2": -7.79, "asymmetry": 0.9, "isotope": "33S", "quadrupole_coupling_size_MHz": 13.1, "highest_NQR_line_MHz": 7.36}, "S2": {"Vzz_1e21_V_per_m2": -8.53, "asymmetry": 0.9, "isotope": "33S", "quadrupole_coupling_size_MHz": 14.3, "highest_NQR_line_MHz": 8.07}, "S3": {"Vzz_1e21_V_per_m2": -7.43, "asymmetry": 0.61, "isotope": "33S", "quadrupole_coupling_size_MHz": 12.5, "highest_NQR_line_MHz": 6.61}, "O1": {"Vzz_1e21_V_per_m2": 12.2, "asymmetry": 0.29, "isotope": "17O", "quadrupole_coupling_size_MHz": 7.57, "highest_NQR_line_MHz": 2.24}, "O2": {"Vzz_1e21_V_per_m2": 12.0, "asymmetry": 0.17, "isotope": "17O", "quadrupole_coupling_size_MHz": 7.41, "highest_NQR_line_MHz": 2.21}, "O3": {"Vzz_1e21_V_per_m2": 16.5, "asymmetry": 0.86, "isotope": "17O", "quadrupole_coupling_size_MHz": 10.2, "highest_NQR_line_MHz": 2.76}, "O4": {"Vzz_1e21_V_per_m2": 15.8, "asymmetry": 0.54, "isotope": "17O", "quadrupole_coupling_size_MHz": 9.8, "highest_NQR_line_MHz": 2.8}, "O5": {"Vzz_1e21_V_per_m2": 12.2, "asymmetry": 0.26, "isotope": "17O", "quadrupole_coupling_size_MHz": 7.57, "highest_NQR_line_MHz": 2.24}, "O6": {"Vzz_1e21_V_per_m2": 12.2, "asymmetry": 0.3, "isotope": "17O", "quadrupole_coupling_size_MHz": 7.53, "highest_NQR_line_MHz": 2.22}, "O7": {"Vzz_1e21_V_per_m2": 16.4, "asymmetry": 0.48, "isotope": "17O", "quadrupole_coupling_size_MHz": 10.2, "highest_NQR_line_MHz": 2.93}, "O8": {"Vzz_1e21_V_per_m2": 15.7, "asymmetry": 0.43, "isotope": "17O", "quadrupole_coupling_size_MHz": 9.7, "highest_NQR_line_MHz": 2.81}, "O9": {"Vzz_1e21_V_per_m2": 15.8, "asymmetry": 0.41, "isotope": "17O", "quadrupole_coupling_size_MHz": 9.77, "highest_NQR_line_MHz": 2.84}, "O10": {"Vzz_1e21_V_per_m2": 12.4, "asymmetry": 0.07, "isotope": "17O", "quadrupole_coupling_size_MHz": 7.66, "highest_NQR_line_MHz": 2.29}, "O11": {"Vzz_1e21_V_per_m2": 12.1, "asymmetry": 0.01, "isotope": "17O", "quadrupole_coupling_size_MHz": 7.49, "highest_NQR_line_MHz": 2.25}}}, "structure": {"cell": {"a": 10.475, "b": 11.622, "c": 8.333, "beta": 103.55}, "sites": [["Cs", "4e", 0.2426, 0.132, 0.0592], ["B", "4e", 0.324, 0.7224, 0.9372], ["S", "4e", 0.0751, 0.6539, 0.8037], ["S", "4e", 0.2415, 0.5228, 0.0572], ["S", "4e", 0.4541, 0.6624, 0.7053], ["O", "4e", 0.0424, 0.2177, 0.7064], ["O", "4e", 0.0791, 0.57, 0.6802], ["O", "4e", 0.1019, 0.5921, 0.9827], ["O", "4e", 0.1915, 0.736, 0.8269], ["O", "4e", 0.2411, 0.08, 0.4644], ["O", "4e", 0.2464, 0.5173, 0.2284], ["O", "4e", 0.3406, 0.608, 0.0183], ["O", "4e", 0.3357, 0.6848, 0.5571], ["O", "4e", 0.424, 0.7387, 0.8447], ["O", "4e", 0.4277, 0.2083, 0.8265], ["O", "4e", 0.4479, 0.5434, 0.7446]], "relaxed_in": "r²SCAN", "starting_structure": "a calculated one from the Materials Project"}, "ground_state": {"method": "r²SCAN", "program": "dft", "energy_above_hull_meV_per_atom": 0, "magnetic_order": "none"}, "notes_on_the_results": {"notes": ["By Löwdin's projections, B's p orbital along the axis of Vzz holds 0.55 electrons, and the two across it 0.58 each on average. These counts move charge from anions to cations, so they compare only between sites with like neighbours, and to about 0.03 electron. In our tests an imbalance of under 0.2 electron followed the gradient poorly.", "Where the asymmetry is near 1, Vzz's sign and axis say little."]}, "run_times": {"this_property": ["r²SCAN single point with electric field gradients (64 atoms, 40 k-points): 23 s on 16 vCPUs (AMD EPYC).", "r²SCAN single point (64 atoms, 40 k-points): 40 s on 16 vCPUs (AMD EPYC).", "Together these used 17 vCPU-minutes."]}}